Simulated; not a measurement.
{"formula": "SrAg6In4", "space_group": "P-6", "property": "plasma frequency and Fermi velocity", "method": {"name": "r²SCAN", "program": "The DFT code and BoltzTraP2 26.3.1", "known_error": "In our tests on 28 metals, its plasma frequencies missed the measured ones by 13% in the median and were mostly too high, most of all in the magnets Fe and FeSn, at 1.7 and 2.6 times the measured."}, "notes": ["BoltzTraP2 interpolated the bands from 1960 irreducible k-points. The sums over the Fermi surface are at 300 K, without spin–orbit coupling. The plasma frequency is Drude's, unscreened. All electrons are taken to have one mean free path λ, which isn't calculated. Correlations that make electrons heavier are left out."], "structure": {"cell": {"a": 7.768, "c": 4.665}, "sites": [["Sr", "1a", 0, 0, 0], ["Ag", "3j", 0.4882, 0.096, 0], ["Ag", "3k", 0.1404, 0.4213, 0.5], ["In", "1c", "1/3", "2/3", 0], ["In", "3k", 0.3961, 0.2668, 0.5]], "relaxed_in": "r²SCAN", "starting_structure": "a calculated one from the Alexandria database"}, "values": {"plasma_frequency_eV": 5.49, "rms_fermi_velocity_1e5_m_per_s": 7.96, "resistivity_times_mean_free_path_1e-16_ohm_m2": 13.9, "lowest_plasma_frequency_eV": 5.09, "highest_plasma_frequency_eV": 6.22, "resistivity_times_mean_free_path_along_best_axis_1e-16_ohm_m2": 11.9, "resistivity_times_mean_free_path_along_worst_axis_1e-16_ohm_m2": 15.2}, "ground_state": {"method": "r²SCAN", "program": "dft", "energy_above_hull_meV_per_atom": 34, "magnetic_order": "none"}, "notes_on_the_results": {"notes": ["The plasma frequency is 5.09 eV in the ab plane and 6.22 along c, with a root mean square of 5.49. On their own k-mesh, these sums have 0.40 states per eV and atom at the Fermi level.", "The resistivity times λ is 15.2 × 10⁻¹⁶ Ω m² in the ab plane and 11.9 along c, with a harmonic mean of 13.9."]}, "run_times": {"this_property": ["r²SCAN single point with band energies (11 atoms, 225 k-points, bands at 48 k-points): 31 s on 4 vCPUs (AMD EPYC).", "r²SCAN single point with band energies, 9 runs (11 atoms, 225 k-points): from 17 s (bands at 112 k-points) to 66 s (bands at 980 k-points) on 16 vCPUs (AMD EPYC), summing to 5.8 min.", "BoltzTraP2, band interpolation and Boltzmann transport, 5 runs (11 atoms, 7 bands): from 11 s (112 irreducible k-points) to 35 s (1,960 irreducible k-points) on 4 vCPUs, summing to 93 s.", "Together these used 1.7 vCPU-hours."]}}